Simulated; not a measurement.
{"formula": "Fe3IrPt2", "space_group": "P4/mmm", "property": "magnetic ground state among collinear orders", "method": {"name": "r²SCAN", "program": "dft", "known_error": "On metals of V to Ni other than oxides and halides in our tests, it told rightly whether a magnet has a net moment or is an antiferromagnet in 82 of 96, made strong magnets' net moments 14% too large on average, and gave moments to 13 of 22 that have no magnetic order. Its competing phases and elements may have used any of our builds. Put on one zero, their energies agreed within 0.13 meV per atom in nine of ten, but about one magnetic run in fifty ended in another state."}, "notes": ["The moments are spins alone, and a site's is that within a sphere whose radius is about 0.4 of its atom's shortest bond.", "A label such as Fe1 counts that element's sites, in the structure's order.", "The values with spin–orbit coupling rest on a further run, with no atom moved and the spins started along c. All the others leave it out.", "r²SCAN puts the magnetic metals Cr, Fe and Co too low in energy beside many of their compounds, so one that has been made can seem unstable, most of all where that element is among its competing phases.", "Plain r²SCAN's moments in the antiferromagnetic metals that we tested were about right where the measured ones are large, but 1 to 2 μB too high where those are about 2 μB or less. Plain r²SCAN also gives moments, small or large, to many metals that have no magnetic order."], "caution": "Some of these results are doubtful; see the notes after them.", "values": {"magnetic_order": "antiferromagnetic", "kind_of_order_is_decided_in_this_method": true, "net_moment_μB_per_formula_unit": 0.0, "site_moments_μB": {"Fe1": [3.37, -3.37], "Fe2": [3.25, -3.25]}, "with_spin_orbit": {"sizes_of_spin_moments_μB": {"Fe": {"from": 3.23, "to": 3.35}}}, "without_it_on_the_same_k_points": {"sizes_of_spin_moments_μB": {"Fe": {"from": 3.25, "to": 3.36}}}, "list_of_orders": [{"order": "the ground state's order (spins opposed in all of the Fe1–Fe1 pairs at 2.79 Å, all of the Fe2–Fe2 pairs at 3.44 Å and all of the Fe1–Fe2 pairs at 3.65 Å)", "energy_meV_per_magnetic_atom": -86}, {"order": "spins opposed in half of the Fe1–Fe1 pairs at 2.79 Å, none of the Fe2–Fe2 pairs at 3.44 Å and none of the Fe1–Fe2 pairs at 3.65 Å", "energy_meV_per_magnetic_atom": -63}, {"order": "spins opposed in none of the Fe1–Fe1 pairs at 2.79 Å, all of the Fe2–Fe2 pairs at 3.44 Å and all of the Fe1–Fe2 pairs at 3.65 Å", "energy_meV_per_magnetic_atom": -14.3}, {"order": "parallel spins", "energy_meV_per_magnetic_atom": 0}]}, "structure": {"cell": {"a": 2.777, "c": 10.668}, "sites": [["Fe", "1a", 0, 0, 0], ["Fe", "2g", 0, 0, 0.3405], ["Ir", "1d", 0.5, 0.5, 0.5], ["Pt", "2h", 0.5, 0.5, 0.1676]], "relaxed_in": "r²SCAN", "starting_structure": "a calculated one from the Alexandria database"}, "ground_state": {"method": "r²SCAN", "program": "dft", "energy_above_hull_meV_per_atom": 1}, "notes_on_the_results": {"notes": ["By their coarse meshes of k-points, the list's energies can be several meV off.", "Spins are opposed in all of the Fe1–Fe1 pairs at 2.78 Å and in all of the Fe2–Fe2 pairs at 2.78 Å.", "This is the lowest state found from 15 collinear starts. The list's distances and energies, per Fe, are from rougher runs with fewer k-points, on the structure relaxed from parallel spins. With the two compared states relaxed and with the full k-points, this state lies 99 meV per Fe below parallel spins. The list leaves out further states, from −6.8 up."]}}